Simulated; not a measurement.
{"formula": "RbAgCoBr5", "space_group": "C2/c", "property": "band gap", "method": {"name": "HSE06, without phonons or spin–orbit coupling", "program": "dft", "known_error": "In our tests on 44 magnetic insulators of 3d metals, HSE06 missed the measured gap, mostly an edge of absorption, by 0.7 eV on average, and was usually too wide."}, "notes": ["Whether the gap is direct is judged in the zone of the magnetic cell, which is twice as large as the crystal's primitive cell and folds its bands.", "HSE06 can hold up moments and open a false gap in a compound that is really a metal, as many with one d electron or a mixed valence are.", "The remaining notes are on the crystal's structure and ground state.", "r²SCAN+U+rVV10 can choose the wrong magnetic order, or give one to a crystal that really has none."], "values": {"band_gap_eV": 0.87, "gap_type": "direct", "least_direct_gap_eV": 0.87, "sizes_of_the_largest_moments_within_atomic_spheres_μB": {"Co": 2.61, "Ag": 0.26, "Br": 0.11}}, "structure": {"cell": {"a": 9.487, "b": 12.063, "c": 9.362, "beta": 110.62}, "sites": [["Rb", "4e", 0, 0.3635, 0.25], ["Ag", "4a", 0, 0, 0], ["Co", "4e", 0, 0.6982, 0.25], ["Br", "4e", 0, 0.0806, 0.25], ["Br", "8f", 0.1252, 0.1926, 0.6112], ["Br", "8f", 0.1773, 0.4096, 0.9481]], "relaxed_in": "r²SCAN+U+rVV10 (U = 2.3 eV on Co)", "starting_structure": "a calculated one from the Alexandria database"}, "ground_state": {"method": "r²SCAN+U+rVV10", "program": "dft", "energy_above_hull_meV_per_atom": 59, "band_gap_eV": 0.18, "magnetic_order": "antiferromagnetic"}, "run_times": {"this_property": ["HSE06 single point with band energies, 3 runs (32 atoms, 6 k-points, spin-polarised): from 2.3 min to 2.8 min (both of those: bands at 7 k-points) on 32 vCPUs (Intel Xeon), summing to 7.7 min.", "PBEsol+U single point, 2 runs (32 atoms, 4 k-points, spin-polarised): 35 to 36 s each on 4 vCPUs (Intel Xeon).", "PBEsol+U search for the lowest filling of the orbitals (32 atoms, 4 k-points, spin-polarised, light settings): 7.0 min on 4 vCPUs (Intel Xeon).", "Together these used 4.7 vCPU-hours."]}}